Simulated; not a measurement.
{"formula": "Na3GaAs2", "space_group": "Ibam", "property": "spin–orbit splittings at the band edges", "method": {"name": "r²SCAN with spin–orbit coupling", "program": "dft", "known_error": "In our tests on 11 semiconductors with no atom heavier than tellurium, r²SCAN's split-off energies were typically 5% under the measured ones (in Carrier and Wei, arXiv:cond-mat/0403409), while its gaps are usually too narrow, and its spin splittings have had only one test against measurement (Sakano et al., arXiv:1205.3005)."}, "notes": ["The bands, and so the gap, were made self-consistent with spin–orbit coupling, with no atom moved.", "The crystal has an inversion, which with time reversal keeps every level twofold, so no band's spins are split.", "Coordinates of k are in the reciprocal axes of the conventional cell.", "The remaining notes are on the crystal's structure and ground state.", "The gap in r²SCAN+rVV10 is typically 20 to 30% too narrow, by our tests."], "caution": "Some of these results are doubtful; see the notes after them.", "structure": {"cell": {"a": 6.673, "b": 13.522, "c": 6.302}, "sites": [["Na", "4a", 0, 0, 0.25], ["Na", "8j", 0.2069, 0.3168, 0], ["Ga", "4b", 0.5, 0, 0.25], ["As", "8j", 0.2045, 0.6056, 0]], "relaxed_in": "r²SCAN+rVV10", "starting_structure": "a calculated one, made by putting other elements into a structure from the Materials Project or the Crystallography Open Database and relaxing it with the learned potential PET-OMat"}, "values": {"r²SCAN_gap_without_the_coupling_eV": 1.23, "r²SCAN_gap_with_the_coupling_eV": 1.16, "valence_top_at": "Γ", "conduction_bottom_at": "near k = (0, 1, 0.21)", "valence_spin_splitting_meV": 0, "valence_spin_splitting_coefficient_α_eV_Å": 0, "conduction_spin_splitting_meV": 0, "conduction_spin_splitting_coefficient_α_eV_Å": 0}, "ground_state": {"method": "r²SCAN+rVV10", "program": "dft", "energy_above_hull_meV_per_atom": 3, "magnetic_order": "none"}, "notes_on_the_results": {"notes": ["Without the coupling, the valence edge at Γ has three levels within 199 meV. With it, the second pair of levels there lies 100 meV lower than the first, and the third 355 meV lower. The closest fit to one threefold level has a split-off energy of 255 meV. That doesn't count as a value, since without the coupling another level lies only 255 meV beyond them, and may be among those pairs.", "Without the coupling, the conduction edge isn't a threefold level that lies clear of the other bands, so it gets no split-off energy."]}, "run_times": {"this_property": ["r²SCAN single point, 2 runs (12 atoms): 8 s (32 k-points) and 14 s (128 k-points) on 4 vCPUs (Intel Xeon).", "r²SCAN single point with band energies, 4 runs (12 atoms, 32 k-points): from 11 s (bands at 26 k-points) to 29 s (bands at 61 k-points) on 4 vCPUs (Intel Xeon), summing to 73 s.", "r²SCAN+SOC single point with band energies (12 atoms, 32 k-points, with a search for the band edges over many further k-points): 18 s on 16 vCPUs (Intel Xeon).", "Together these used 11 vCPU-minutes."]}}